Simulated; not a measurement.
{"series": "Ions by the loss of Cl from MCl4(NEtMe), in the gas", "what_changes": "the central atom, M", "about": "These values are gathered from the members' own records, and the series may have further members that aren't given here. A pair of members is compared in the methods that have both. The methods disagree on it if two put it in opposite orders, each by more than any stated margin, and it's otherwise too close to tell if one is within that margin. Signs are counted likewise. A percentage is null where the mean size is within the margin. Agreement between methods doesn't show that they're right.", "quantities": [{"quantity": "the threshold at 0 K of dissociative attachment, with the electron on what is lost, in eV", "methods_and_checks": ["A threshold is the least energy that an electron has to bring for the parts at rest, with no barrier or resonance calculated, and a negative one means that the step gives out energy. Single points in PySCF, in a triple-zeta basis with diffuse functions (quadruple zeta for CCSD(T)), on ωB97X-D3(BJ) structures, with a shared spin–orbit shift and, unless the value is vertical, zero-point energy. A member may never have been made. Each ion has the lowest form that any start reached. Other isomers weren't searched for, and may lie lower. Thresholds of attachment aren't checked against measurements."], "members": [{"member": "e⁻ + NbCl4(NEtMe) → NbCl3(NEtMe) + Cl⁻", "ωB97M-V": -0.65, "PBE0-D3(BJ)": -0.49, "r²SCAN-D4": -0.34, "B2GP-PLYP-D3(BJ)": -0.33}, {"member": "e⁻ + TaCl4(NEtMe) → TaCl3(NEtMe) + Cl⁻", "ωB97M-V": 0.12, "PBE0-D3(BJ)": 0.24, "r²SCAN-D4": 0.31, "B2GP-PLYP-D3(BJ)": 0.39}, {"member": "e⁻ + MoCl4(NEtMe) → MoCl3(NEtMe) + Cl⁻", "ωB97M-V": -1.38, "PBE0-D3(BJ)": -1.18, "r²SCAN-D4": -1.01, "B2GP-PLYP-D3(BJ)": -1.03}], "agreement": {"margin": 0.05, "all methods": {"on_each_member's_sign": {"agree": 3, "disagree": 0}, "on_each_pair's_order": {"agree": 3, "disagree": 0}}, "PBE0-D3(BJ) against ωB97M-V": {"on_each_member's_sign": {"agree": 3, "disagree": 0}, "on_each_pair's_order": {"agree": 3, "disagree": 0}, "mean_difference": 0.16, "mean_absolute_difference_as_percent_of_the_mean_size": 22.3, "mean_absolute_difference_in_changes_between_members_as_percent_of_their_mean_size": 5.3}, "r²SCAN-D4 against ωB97M-V": {"on_each_member's_sign": {"agree": 3, "disagree": 0}, "on_each_pair's_order": {"agree": 3, "disagree": 0}, "mean_difference": 0.29, "mean_absolute_difference_as_percent_of_the_mean_size": 40.5, "mean_absolute_difference_in_changes_between_members_as_percent_of_their_mean_size": 12.0}, "B2GP-PLYP-D3(BJ) against ωB97M-V": {"on_each_member's_sign": {"agree": 3, "disagree": 0}, "on_each_pair's_order": {"agree": 3, "disagree": 0}, "mean_difference": 0.313, "mean_absolute_difference_as_percent_of_the_mean_size": 43.7, "mean_absolute_difference_in_changes_between_members_as_percent_of_their_mean_size": 5.3}}}, {"quantity": "the threshold at 0 K of dissociative ionisation, in eV", "methods_and_checks": ["A threshold is the least energy that an electron has to bring for the parts at rest, with no barrier or resonance calculated, and a negative one means that the step gives out energy. Single points in PySCF, in a triple-zeta basis with diffuse functions (quadruple zeta for CCSD(T)), on ωB97X-D3(BJ) structures, with a shared spin–orbit shift and, unless the value is vertical, zero-point energy. A member may never have been made. Each ion has the lowest form that any start reached. Other isomers weren't searched for, and may lie lower. The check that follows covers only the members that are marked as within it. On 16 measured thresholds of dissociative ionisation (of halomethanes, three hydrides and three carbonyls), ωB97M-V is off by a mean of 0.25 eV (2.1%), which passes the limit of 3% that was set beforehand, as do its trends."], "members": [{"member": "e⁻ + NbCl4(NEtMe) → NbCl3(NEtMe)⁺ + Cl + 2 e⁻", "ωB97M-V": 9.98, "PBE0-D3(BJ)": 9.94, "r²SCAN-D4": 9.99, "B2GP-PLYP-D3(BJ)": 9.93}, {"member": "e⁻ + TaCl4(NEtMe) → TaCl3(NEtMe)⁺ + Cl + 2 e⁻", "ωB97M-V": 10.15, "PBE0-D3(BJ)": 10.09, "r²SCAN-D4": 10.12, "B2GP-PLYP-D3(BJ)": 10.1}, {"member": "e⁻ + MoCl4(NEtMe) → MoCl3(NEtMe)⁺ + Cl + 2 e⁻", "note": "In the reference determinant of B2GP-PLYP-D3(BJ), MoCl3(NEtMe)⁺ is a mixture of spins (⟨S²⟩ is 0.99, against 0.75 for a pure doublet), which makes B2GP-PLYP-D3(BJ) less sure.", "ωB97M-V": 9.8, "PBE0-D3(BJ)": 9.72, "r²SCAN-D4": 9.74, "B2GP-PLYP-D3(BJ)": 9.9}], "agreement": {"margin": 0.05, "all methods": {"on_each_member's_sign": {"agree": 3, "disagree": 0}, "on_each_pair's_order": {"agree": 2, "disagree": 0, "too_close_to_tell": 1}}, "PBE0-D3(BJ) against ωB97M-V": {"on_each_member's_sign": {"agree": 3, "disagree": 0}, "on_each_pair's_order": {"agree": 3, "disagree": 0}, "mean_difference": -0.06, "mean_absolute_difference_as_percent_of_the_mean_size": 0.6, "mean_absolute_difference_in_changes_between_members_as_percent_of_their_mean_size": 11.4}, "r²SCAN-D4 against ωB97M-V": {"on_each_member's_sign": {"agree": 3, "disagree": 0}, "on_each_pair's_order": {"agree": 3, "disagree": 0}, "mean_difference": -0.0267, "mean_absolute_difference_as_percent_of_the_mean_size": 0.3, "mean_absolute_difference_in_changes_between_members_as_percent_of_their_mean_size": 20.0}, "B2GP-PLYP-D3(BJ) against ωB97M-V": {"on_each_member's_sign": {"agree": 3, "disagree": 0}, "on_each_pair's_order": {"agree": 2, "disagree": 0, "too_close_to_tell": 1}, "mean_difference": 0.0, "mean_absolute_difference_as_percent_of_the_mean_size": 0.7, "mean_absolute_difference_in_changes_between_members_as_percent_of_their_mean_size": 42.9}}}, {"quantity": "the threshold at 0 K of dissociative attachment, with the electron on what remains, in eV", "methods_and_checks": ["A threshold is the least energy that an electron has to bring for the parts at rest, with no barrier or resonance calculated, and a negative one means that the step gives out energy. Single points in PySCF, in a triple-zeta basis with diffuse functions (quadruple zeta for CCSD(T)), on ωB97X-D3(BJ) structures, with a shared spin–orbit shift and, unless the value is vertical, zero-point energy. A member may never have been made. Each ion has the lowest form that any start reached. Other isomers weren't searched for, and may lie lower. Thresholds of attachment aren't checked against measurements."], "members": [{"member": "e⁻ + NbCl4(NEtMe) → NbCl3(NEtMe)⁻ + Cl", "ωB97M-V": 1.17, "PBE0-D3(BJ)": 1.44, "r²SCAN-D4": 1.75, "B2GP-PLYP-D3(BJ)": 1.67}, {"member": "e⁻ + TaCl4(NEtMe) → TaCl3(NEtMe)⁻ + Cl", "note": "The triplet of TaCl3(NEtMe)⁻ lies too close to its singlet to be sure of its spin. In ωB97M-V, TaCl3(NEtMe)⁻ is a mixture of spins (⟨S²⟩ is 0.37, against 0.00 for a pure singlet), and no energy is corrected for that.", "ωB97M-V": 2.58, "PBE0-D3(BJ)": 2.79, "r²SCAN-D4": 2.9, "B2GP-PLYP-D3(BJ)": 2.92}, {"member": "e⁻ + MoCl4(NEtMe) → MoCl3(NEtMe)⁻ + Cl", "note": "ωB97M-V lies 0.33 eV outside the other functionals' range for this value, so the main value is unsure. In smaller compounds of transition metals where it did so, CCSD(T) usually lay towards the others.", "ωB97M-V": -0.03, "PBE0-D3(BJ)": 0.31, "r²SCAN-D4": 0.63, "B2GP-PLYP-D3(BJ)": 0.51}], "agreement": {"margin": 0.05, "all methods": {"on_each_member's_sign": {"agree": 2, "disagree": 0, "too_close_to_tell": 1}, "on_each_pair's_order": {"agree": 3, "disagree": 0}}, "PBE0-D3(BJ) against ωB97M-V": {"on_each_member's_sign": {"agree": 2, "disagree": 0, "too_close_to_tell": 1}, "on_each_pair's_order": {"agree": 3, "disagree": 0}, "mean_difference": 0.273, "mean_absolute_difference_as_percent_of_the_mean_size": 21.7, "mean_absolute_difference_in_changes_between_members_as_percent_of_their_mean_size": 5.0}, "r²SCAN-D4 against ωB97M-V": {"on_each_member's_sign": {"agree": 2, "disagree": 0, "too_close_to_tell": 1}, "on_each_pair's_order": {"agree": 3, "disagree": 0}, "mean_difference": 0.52, "mean_absolute_difference_as_percent_of_the_mean_size": 41.3, "mean_absolute_difference_in_changes_between_members_as_percent_of_their_mean_size": 13.0}, "B2GP-PLYP-D3(BJ) against ωB97M-V": {"on_each_member's_sign": {"agree": 2, "disagree": 0, "too_close_to_tell": 1}, "on_each_pair's_order": {"agree": 3, "disagree": 0}, "mean_difference": 0.46, "mean_absolute_difference_as_percent_of_the_mean_size": 36.5, "mean_absolute_difference_in_changes_between_members_as_percent_of_their_mean_size": 7.7}}}]}